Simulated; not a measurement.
{"formula": "Nd2Te3", "space_group": "Pnma", "property": "phonon spectrum", "method": {"name": "harmonic phonons by finite displacements in r²SCAN+rVV10", "program": "Our DFT code for the forces and phonopy 4.13 for the interpolation, with our own scripts for the force constants and sums", "known_error": "In our tests of r²SCAN on insulators without moments, the highest optical frequency at Γ, without any longitudinal shift, was typically 1.3% from the measured one (91 crystals) and the entropy at 298 K 1.2% (62), with nine in ten within about 6 and 4%, but one soft polar mode was 30% too low."}, "notes": ["The force constants are from frozen waves at 8 distinct wavevectors, on a superlattice that is at least 8 Å across.", "The band gap in r²SCAN+rVV10 is too small for Born charges, so the LO–TO splitting is left out near Γ, and the top of each band of modes may be too low. So may the highest frequency, and any gap between the bands may be too wide or not be real.", "On a superlattice under 10 Å across the displacements may be off by 5% or more, since it has few of the long waves on which they rest.", "The sums over the modes are given whether or not the crystal survives to each temperature, and leave out anharmonicity and thermal expansion.", "The sums also lack the part of the 4f electrons that are held in the core.", "An instability between the calculated wavevectors could be missed, as could a weak one to a uniform strain.", "The Debye temperature is that of a Debye spectrum with the same mean frequency, and can lie far from the usual one, which rests on the sound waves.", "The dispersion's lines are in the reciprocal axes of the conventional cell, and run from Γ up to the wave that doubles the primitive cell. A point with * is interpolated, which is least sure for the lowest branches, and can make a real mode imaginary. On a superlattice under 10 Å across, a low mode with * can be off by half or more, as one was in our test of HfVGe. Without the LO–TO splitting, its longitudinal modes may be too low at ζ = 0, and any interpolated point is less sure.", "Wavevectors q are in the reciprocal axes of the conventional cell.", "Our tests of these vibrations against measurement had no crystal with a partly filled 4f shell in the core.", "The values leave out spin–orbit coupling.", "The remaining notes are on the crystal's structure and ground state.", "Nd is calculated as trivalent, with its 4f electrons held in the core, so their moment and levels are left out. Its PAW file is pslibrary's, regenerated with an added f projector that was set by agreement with VASP.", "The ground state leaves out spin–orbit coupling, which may narrow or close its gap.", "Without spin–orbit coupling, a narrow gap in r²SCAN+rVV10 of a compound of Sb, Te, Hg or Tl can be too wide as well as too narrow."], "caution": "Some of these results are doubtful; see the notes after them.", "values": {"has_imaginary_modes": false, "highest_frequency_cm-1": 166, "optical_frequencies_at_gamma_cm-1": [38, 43, 49, 49, 51, 53, 56, 59, 62, 64, 64, 64, 69, 73, 79, 80, 80, 86, 90, 91, 91, 91, 96, 97, 98, 99, 99, 100, 102, 104, 104, 111, 115, 115, 123, 124, 126, 126, 126, 127, 129, 129, 131, 132, 133, 133, 134, 134, 135, 140, 147, 148, 150, 151, 152, 152, 160], "frequencies_at_zone_boundary_cm-1": {"q = (1/2, 0, 0)": [26, 26, 28, 28, 46, 46, 50, 50, 54, 54, 55, 55, 63, 63, 69, 69, 69, 69, 86, 86, 86, 86, 90, 90, 94, 94, 95, 95, 97, 97, 102, 102, 112, 112, 115, 115, 117, 117, 119, 119, 123, 123, 129, 129, 131, 131, 133, 133, 135, 135, 136, 136, 142, 142, 154, 154, 156, 156, 163, 163], "q = (0, 0, 1/2)": [29, 29, 30, 30, 43, 43, 45, 45, 55, 55, 56, 56, 60, 60, 70, 70, 71, 71, 78, 78, 86, 86, 92, 92, 97, 97, 98, 98, 102, 102, 105, 105, 108, 108, 109, 109, 120, 120, 124, 124, 127, 127, 129, 129, 129, 129, 134, 134, 136, 136, 139, 139, 140, 140, 149, 149, 152, 152, 163, 163], "q = (1/2, 0, 1/2)": [32, 32, 35, 35, 38, 38, 42, 42, 58, 58, 62, 62, 66, 66, 69, 69, 71, 71, 71, 71, 90, 90, 91, 91, 91, 91, 91, 91, 98, 98, 106, 106, 117, 117, 117, 117, 117, 117, 118, 118, 125, 125, 127, 127, 132, 132, 132, 132, 136, 136, 137, 137, 140, 140, 146, 146, 160, 160, 162, 162], "q = (0, 1/2, 0)": [47, 47, 52, 52, 62, 62, 67, 67, 68, 68, 71, 71, 78, 78, 82, 82, 83, 83, 83, 83, 89, 89, 92, 92, 95, 95, 97, 97, 103, 103, 105, 105, 110, 110, 113, 113, 115, 115, 118, 118, 124, 124, 126, 126, 132, 132, 134, 134, 140, 140, 141, 141, 141, 141, 143, 143, 148, 148, 150, 150], "q = (0, 1/2, 1/2)": [51, 51, 56, 56, 61, 61, 61, 61, 70, 70, 70, 70, 72, 72, 81, 81, 85, 85, 87, 87, 90, 90, 92, 92, 96, 96, 102, 102, 102, 102, 104, 104, 104, 104, 113, 113, 116, 116, 118, 118, 125, 125, 126, 126, 132, 132, 135, 135, 138, 138, 142, 142, 143, 143, 144, 144, 146, 146, 151, 151], "q = (1/2, 1/2, 0)": [53, 53, 53, 53, 63, 63, 63, 63, 72, 72, 72, 72, 76, 76, 76, 76, 86, 86, 86, 86, 88, 88, 88, 88, 95, 95, 95, 95, 106, 106, 106, 106, 112, 112, 112, 112, 115, 115, 115, 115, 126, 126, 126, 126, 131, 131, 131, 131, 140, 140, 140, 140, 141, 141, 141, 141, 150, 150, 150, 150], "q = (1/2, 1/2, 1/2)": [56, 56, 56, 56, 61, 61, 61, 61, 70, 70, 70, 70, 76, 76, 76, 76, 85, 85, 85, 85, 92, 92, 92, 92, 95, 95, 95, 95, 106, 106, 106, 106, 109, 109, 109, 109, 115, 115, 115, 115, 128, 128, 128, 128, 132, 132, 132, 132, 139, 139, 139, 139, 143, 143, 143, 143, 150, 150, 150, 150]}, "dispersion_cm-1": {"(ζ, 0, 0)": {"ζ = 0": [0, 0, 0, 38, 43, 49, 49, 51, 53, 55, 59, 62, 64, 64, 64, 69, 73, 79, 80, 80, 86, 90, 91, 91, 91, 96, 97, 98, 99, 99, 100, 102, 104, 104, 111, 115, 115, 123, 124, 126, 126, 126, 127, 129, 129, 131, 132, 133, 133, 133, 134, 135, 140, 147, 148, 150, 151, 152, 152, 160], "ζ = 1/4*": [14, 14, 26, 36, 40, 41, 52, 53, 53, 57, 58, 60, 60, 63, 65, 72, 73, 77, 78, 82, 86, 88, 92, 92, 92, 94, 97, 97, 97, 99, 100, 106, 107, 108, 112, 114, 116, 120, 123, 123, 124, 125, 126, 129, 131, 132, 132, 133, 133, 134, 136, 140, 141, 141, 149, 150, 153, 155, 158, 162], "ζ = 1/2": [26, 26, 28, 28, 46, 46, 50, 50, 54, 54, 55, 55, 63, 63, 69, 69, 69, 69, 86, 86, 86, 86, 90, 90, 94, 94, 95, 95, 97, 97, 102, 102, 112, 112, 115, 115, 117, 117, 119, 119, 123, 123, 129, 129, 131, 131, 133, 133, 135, 135, 136, 136, 142, 142, 154, 154, 156, 156, 163, 163]}, "(0, ζ, 0)": {"ζ = 0": [0, 0, 0, 38, 43, 49, 49, 51, 53, 55, 59, 62, 64, 64, 64, 69, 73, 79, 80, 80, 86, 90, 91, 91, 91, 96, 97, 98, 99, 99, 100, 102, 104, 104, 111, 115, 115, 123, 124, 126, 126, 126, 127, 129, 129, 131, 132, 133, 133, 133, 134, 135, 140, 147, 148, 150, 151, 152, 152, 160], "ζ = 1/4*": [38, 41, 44, 45, 53, 58, 60, 61, 63, 65, 66, 67, 73, 73, 73, 76, 78, 80, 81, 86, 88, 89, 90, 92, 97, 97, 97, 97, 103, 104, 105, 106, 107, 109, 109, 111, 116, 118, 118, 120, 121, 123, 128, 129, 131, 131, 133, 133, 134, 137, 137, 140, 141, 143, 144, 145, 145, 149, 151, 153], "ζ = 1/2": [47, 47, 52, 52, 62, 62, 67, 67, 68, 68, 71, 71, 78, 78, 82, 82, 83, 83, 83, 83, 89, 89, 92, 92, 95, 95, 97, 97, 103, 103, 105, 105, 110, 110, 113, 113, 115, 115, 118, 118, 124, 124, 126, 126, 132, 132, 134, 134, 140, 140, 141, 141, 141, 141, 143, 143, 148, 148, 150, 150]}, "(0, 0, ζ)": {"ζ = 0": [0, 0, 0, 38, 43, 49, 49, 51, 53, 55, 59, 62, 64, 64, 64, 69, 73, 79, 80, 80, 86, 90, 91, 91, 91, 96, 97, 98, 99, 99, 100, 102, 104, 104, 111, 115, 115, 123, 124, 126, 126, 126, 127, 129, 129, 131, 132, 133, 133, 133, 134, 135, 140, 147, 148, 150, 151, 152, 152, 160], "ζ = 1/4*": [14, 15, 23, 39, 43, 43, 47, 49, 51, 56, 59, 60, 63, 64, 67, 69, 72, 73, 80, 81, 82, 90, 91, 94, 94, 95, 97, 98, 99, 102, 102, 105, 106, 108, 109, 113, 119, 122, 124, 124, 125, 126, 128, 129, 129, 131, 132, 133, 134, 135, 136, 138, 140, 143, 148, 150, 151, 151, 155, 165], "ζ = 1/2": [29, 29, 30, 30, 43, 43, 45, 45, 55, 55, 56, 56, 60, 60, 70, 70, 71, 71, 78, 78, 86, 86, 92, 92, 97, 97, 98, 98, 102, 102, 105, 105, 108, 108, 109, 109, 120, 120, 124, 124, 127, 127, 129, 129, 129, 129, 134, 134, 136, 136, 139, 139, 140, 140, 149, 149, 152, 152, 163, 163]}}, "density_of_states": {"bin_width_cm-1": 10, "percent_of_modes": [0, 0, 1, 2, 4, 7, 8, 7, 9, 9, 10, 9, 9, 11, 10, 4, 1]}, "mean_frequency_cm-1": 102, "mean_frequency_by_element_cm-1": {"Nd": 101, "Te": 102}, "debye_temperature_of_the_mean_frequency_K": 195, "widest_gap_cm-1": 0, "zero_point_energy_meV_per_atom": 18.9, "vibrational_free_energy_meV_per_atom": {"50 K": 18, "100 K": 11, "200 K": -18, "298 K": -59, "600 K": -229, "1000 K": -513}, "vibrational_entropy_J_per_K_mol_atoms": {"50 K": 7.4, "100 K": 19.4, "200 K": 35.0, "298 K": 44.6, "600 K": 61.8, "1000 K": 74.5}, "isochoric_heat_capacity_J_per_K_mol_atoms": {"50 K": 13.1, "100 K": 20.7, "200 K": 23.8, "298 K": 24.4, "600 K": 24.8, "1000 K": 24.9}, "isochoric_specific_heat_at_298_K_J_per_g_K": 0.182, "mean_on_site_force_constant_N_per_m": {"Nd": 97, "Te": 86}, "rms_displacement_along_one_axis_at_298_K_Å": {"Nd": 0.094, "Te": 0.095}, "rms_displacement_along_one_axis_at_0_K_Å": {"Nd": 0.037, "Te": 0.039}, "rms_displacement_by_axis_at_298_K_Å": {"Nd": {"a": 0.091, "b": 0.086, "c": 0.103}, "Te": {"a": 0.092, "b": 0.095, "c": 0.097}}}, "measured": ["Measured on Nd2Te3 (phase not stated): heat capacity 31.726 cal/(mol K) (298 K).", "Measured on Nd2Te3 (phase not stated): standard entropy 60.56 cal/(mol K), or 50.68 J/(K·mol of atoms) (298 K).", "Measured on Nd2Te3 (phase not stated): standard entropy 60.56 cal/(mol K) (298 K)."], "structure": {"cell": {"a": 12.294, "b": 4.411, "c": 11.982}, "sites": [["Nd", "4c", 0.0166, 0.25, 0.1874], ["Nd", "4c", 0.1961, 0.25, 0.4985], ["Te", "4c", 0.1193, 0.25, 0.9428], ["Te", "4c", 0.2748, 0.25, 0.1982], ["Te", "4c", 0.4569, 0.25, 0.8764]], "relaxed_in": "r²SCAN+rVV10", "starting_structure": "a measured one from the Crystallography Open Database"}, "ground_state": {"method": "r²SCAN+rVV10", "program": "our DFT code", "energy_above_hull_meV_per_atom": 0, "magnetic_order_without_4f_moments": "none"}, "notes_on_the_results": {"notes": ["With so small a gap the electrons are smeared by 0.15 eV, as a metal's are, which can put some of them across it.", "The zone's boundary is listed only where a wave doubles the cell. The softest mode there has 56% of its kinetic energy on Te and 44% on Nd, and moves the atoms mostly along c.", "The spectrum has no gap wider than 6 cm⁻¹.", "The remaining notes are on the crystal's structure and ground state.", "Learned potentials relaxed some other structures of this formula and put them higher, and DFT didn't calculate them, so one may still be lower.", "A further run in VASP shows that spin–orbit coupling may open, close or invert a gap in the ground state."]}, "run_times": {"this_property": ["Our DFT code, r²SCAN+rVV10 single point, 83 runs: from 41 s (20 atoms, 96 k-points) to 12 min (40 atoms, 48 k-points) on 16 vCPUs, summing to 5.8 h.", "phonopy, phonon spectrum and thermal properties from given force constants (20 atoms): 2 s on 4 vCPUs (Intel Xeon).", "phonopy, phonon density of states from given force constants (20 atoms): 1 s on 4 vCPUs (Intel Xeon).", "phonopy, phonon dispersion from given force constants (20 atoms): 1 s on 4 vCPUs (Intel Xeon).", "Together these used 93 vCPU-hours."]}}